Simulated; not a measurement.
{"formula": "Ge3As2P", "space_group": "C2/m", "property": "dielectric response", "method": {"name": "r²SCAN perturbation theory for the field, and r²SCAN+rVV10 finite displacements for the vibrations, at 0 K", "program": "dft", "known_error": "In our tests against measurements, in r²SCAN, electronic permittivities of main-group and closed-shell compounds were typically 4% too high (65 crystals), and static ones under 20 were 4% off (85, mostly measured at room temperature)."}, "notes": ["In our tests on crystals that have gaps under 1.5 eV and no Pb or Bi, the electronic permittivity was up to 40% off.", "The indices and the reflectance, at normal incidence, hold well below the gap and above the vibrations, and the polarisability is by Clausius and Mossotti's relation. A single permittivity is a mean over directions, and the single index and the reflectance follow from the mean electronic permittivity. The principal indices are listed lowest first, and the birefringence is their spread.", "Tensors have x along a and y in the plane of a and b, and a Born tensor is that of the atom at its site's listed position, with a row for each direction of the field. An element's sites are numbered in the structure's order.", "The listed frequencies are harmonic, at Γ and transverse, with each degenerate set given once. Stability away from Γ wasn't calculated."], "caution": "Some of these results are doubtful; see the notes after them.", "values": {"static_permittivity": 13.2, "electronic_permittivity": 12.3, "ionic_permittivity": 0.86, "refractive_index": 3.51, "principal_refractive_indices": [3.369, 3.555, 3.589], "birefringence": 0.22, "reflectance_below_the_gap": 0.309, "electronic_polarisability_Å3_per_formula_unit": 25.8, "static_permittivity_tensor": [[12.3, 0, 1.1], [0, 13.9, 0], [1.1, 0, 13.3]], "electronic_permittivity_tensor": [[11.8, 0, 0.6], [0, 12.9, 0], [0.6, 0, 12.2]], "born_charges_e": [{"site": "Ge1", "mean": 1.06, "tensor": [[0.62, 0, 0.65], [0, 1.32, 0], [0.78, 0, 1.25]]}, {"site": "Ge2", "mean": 1.22, "tensor": [[0.88, 0, 0.63], [0, 1.76, 0], [0.43, 0, 1.01]]}, {"site": "Ge3", "mean": 1.09, "tensor": [[0.35, 0, 0.21], [0, 1.57, 0], [0.26, 0, 1.34]]}, {"site": "As1", "mean": -1.01, "tensor": [[-0.4, 0, -0.33], [0, -1.55, 0], [-0.21, 0, -1.09]]}, {"site": "As2", "mean": -1.11, "tensor": [[-0.79, 0, -0.48], [0, -1.27, 0], [-0.67, 0, -1.26]]}, {"site": "P", "mean": -1.25, "tensor": [[-0.65, 0, -0.68], [0, -1.83, 0], [-0.58, 0, -1.25]]}], "infrared_active_frequencies_cm-1": [61, 81, 106, 131, 155, 193, 213, 246, 251, 256, 271, 279, 331, 342, 370], "permittivity_that_each_adds": [0.04, 0.0, 0.0, 0.1, 0.02, 0.08, 0.08, 0.01, 0.03, 0.17, 0.04, 0.02, 0.01, 0.17, 0.1], "other_optical_frequencies_cm-1": [62, 65, 79, 86, 97, 106, 118, 177, 182, 240, 249, 256, 267, 283, 292, 346, 357, 360], "highest_polar_longitudinal_frequency_cm-1": 374}, "structure": {"cell": {"a": 15.843, "b": 3.729, "c": 9.525, "beta": 103.19}, "sites": [["Ge", "4i", 0.0681, 0, 0.0917], ["Ge", "4i", 0.2554, 0, 0.709], ["Ge", "4i", 0.3701, 0, 0.5745], ["As", "4i", 0.0331, 0, 0.3331], ["As", "4i", 0.3419, 0, 0.9566], ["P", "4i", 0.339, 0, 0.3226]], "relaxed_in": "r²SCAN+rVV10", "starting_structure": "a calculated one, made by putting other elements into a structure from the Materials Project or the Crystallography Open Database and relaxing it with the learned potential PET-OMat"}, "ground_state": {"method": "r²SCAN+rVV10", "program": "dft", "energy_above_hull_meV_per_atom": 1, "magnetic_order": "none"}, "notes_on_the_results": {"notes": ["Light that passes straight through the layers has indices of 3.554 and 3.589, which differ by 0.035. The least direct gap is only 0.75 eV in r²SCAN+rVV10, whose gaps are usually too narrow, so the electronic permittivity and the figures that grow with it may be too large. In our tests r²SCAN's ε∞ was 7% above measurement in GaAs, but 29% in Cu₂O, whose band edge has d states.", "For a field straight across the layers the static permittivity is 11.5. Of the 0.86 that the ions add to the mean permittivity, 0.17 comes from the vibration at 342 cm⁻¹ (kinetic energy 73% P and 27% Ge), 0.17 from that at 256 cm⁻¹ (51% Ge and 49% As) and 0.10 from that at 131 cm⁻¹ (67% Ge and 31% As). The polar vibrations' mean frequency, weighted by what each adds and taken over inverse squares, is 222 cm⁻¹. That leaves out those under 131 cm⁻¹, which together add only 0.04.", "The lowest optical vibration's kinetic energy is 54% Ge and 41% As, and the highest one's 63% P and 37% Ge.", "The structure's symmetry forbids piezoelectricity.", "The remaining notes are on the crystal's structure and ground state.", "At its size, the gap in r²SCAN+rVV10 is typically 20 to 40% too narrow, by our tests, and can be under half the real one."]}, "run_times": {"this_property": ["r²SCAN+rVV10 finite-difference Γ-point phonons with their ground state (12 atoms, 144 k-points): 1.8 min on 16 vCPUs (AMD EPYC).", "r²SCAN DFPT permittivity and Born charges with their ground state (12 atoms, 144 k-points, further k-points of its own for the field's response): 1.8 min on 16 vCPUs (AMD EPYC).", "Together these used 58 vCPU-minutes."]}}